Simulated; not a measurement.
{"formula": "Y2Pt3GaSi4", "space_group": "P-4m2", "property": "electric field gradients and quadrupole couplings", "method": {"name": "r²SCAN", "program": "dft", "known_error": "These runs use's own PAW data, which differ from the ground state's."}, "notes": ["The gradients are for atoms at rest. Vzz is the tensor's principal value of largest size. A coupling is the size of eQVzz/h, for the isotope's tabulated quadrupole moment Q (Stone, IAEA, INDC(NDS)-0833, 2021). A site's number counts its element's sites in the structure's order.", "Spin–orbit coupling is left out, which can move the gradients at and beside Pt. In our tests it moved some heavy elements' by next to nothing, and Bi's in Bi₂Se₃ by over half."], "caution": "Some of these results are doubtful; see the notes after them.", "structure": {"cell": {"a": 4.124, "c": 10.124}, "sites": [["Y", "2g", 0, 0.5, 0.2519], ["Pt", "1a", 0, 0, 0], ["Pt", "2g", 0, 0.5, 0.6247], ["Ga", "1b", 0.5, 0.5, 0], ["Si", "1c", 0.5, 0.5, 0.5], ["Si", "1d", 0, 0, 0.5], ["Si", "2g", 0, 0.5, 0.8586]], "relaxed_in": "r²SCAN", "starting_structure": "a calculated one from the Alexandria database"}, "values": {"sites": {"Y": {"Vzz_1e21_V_per_m2": 4.03, "asymmetry": 0.36}, "Pt1": {"Vzz_1e21_V_per_m2": -20.1, "asymmetry": 0.0, "Vzz_axis": "along c"}, "Pt2": {"Vzz_1e21_V_per_m2": -3.45, "asymmetry": 0.43, "Vzz_axis": "along c (towards a neighbouring Si)"}, "Ga": {"Vzz_1e21_V_per_m2": -7.27, "asymmetry": 0.0, "isotope": "69Ga", "quadrupole_coupling_size_MHz": 30.1, "highest_NQR_line_MHz": 15.0}, "Si1": {"Vzz_1e21_V_per_m2": -2.28, "asymmetry": 0.0}, "Si2": {"Vzz_1e21_V_per_m2": -2.53, "asymmetry": 0.0}, "Si3": {"Vzz_1e21_V_per_m2": 1.74, "asymmetry": 0.38}}}, "ground_state": {"method": "r²SCAN", "program": "dft", "energy_above_hull_meV_per_atom": 0, "magnetic_order": "none"}, "notes_on_the_results": {"notes": ["By Löwdin's projections in the DFT code, Pt1's d orbitals hold 9.00 electrons, and dxy + dx²−y² − (dxz + dyz)/2 − dz² is +0.03, with z along the axis of Vzz; Pt2's d orbitals hold 8.93 electrons, and dxy + dx²−y² − (dxz + dyz)/2 − dz² is −0.01, with z along the axis of Vzz. These counts move charge from anions to cations, so they compare only between sites with like neighbours, and to about 0.03 electron. A positive imbalance makes Vzz more positive, but uneven p orbitals, which aren't counted, often outweigh it.", "The gradient at Pt1 and Pt2 is what is left of large parts that cancel.", "At Y, Ga, Si1, Si2 and Si3, a coarser mesh of k-points may change the gradient by up to a quarter, or by 0.04 × 10²¹ V/m² where it is small.", "We haven't compared a gradient at Pt1 and Pt2 with measurement, so the known error doesn't cover it."]}, "run_times": {"this_property": ["r²SCAN single point with electric field gradients (10 atoms, 2,312 k-points): 54 s on 4 vCPUs (Intel Xeon).", "r²SCAN single point with electric field gradients on a coarser k-mesh as a check (10 atoms, 1,152 k-points): 33 s on 4 vCPUs (Intel Xeon).", "r²SCAN single point (10 atoms, 576 k-points): 34 s on 4 vCPUs (AMD EPYC).", "Together these used 8.1 vCPU-minutes."]}}